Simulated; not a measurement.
{"title": "Further dissociation, on bare Si(100), with buckled dimers (p(2×2)): first Si₂Cl₆ dissociates at its bond to SiCl₃; and in this step the fragment gives Cl to the face", "sort": "further dissociation", "process": "Steps of this sort occur in chemical vapour and atomic layer deposition. These molecules and this surface are one of many combinations that were calculated for comparison, and need not be a working process.", "equation": "SiCl₃* → SiCl₂* + Cl*", "notation": "A star marks what is bound to the surface. SiCl₃ is trichlorosilyl.", "surface": "bare Si(100), with buckled dimers (p(2×2)), carrying the product of Si₂Cl₆ → SiCl₃* + SiCl₃*. Its Si atom is bonded to one Si of the face's own", "molecules": ["Si₂Cl₆, hexachlorodisilane (HCDS)"], "series": [{"series": "on several surfaces: first Si₂Cl₆ dissociates at its bond to SiCl₃; and in this step the fragment gives Cl to the face", "what_changes": "the surface", "here": "bare Si(100), with buckled dimers (p(2×2))"}], "method": {"slab": "The slab was cut from the bulk crystal, with 7 atomic layers and an H-capped back. The lowest 2 layers and their H are held. The cell has r²SCAN+rVV10's own lattice constants. The p(2×2) buckling stands in for the real face's closely related c(4×2). For this record DFT relaxed all but the 32 held atoms of the slab's 80 (Si₅₈H₁₆Cl₆), in a periodic cell of 10.87 by 10.87 Å at 90° (1.18 nm²) that is 25 Å high.", "dft": "Plane-wave PAW DFT in our DFT code, with a cutoff of 510 eV (around which the plane waves fade out), a 2×2 mesh of k-points shifted from Γ by 0.5 and 0.5 of a step, Gaussian smearing of 0.01 eV and a dipole correction. Structures were converged on r²SCAN+rVV10's own forces, to 0.03 eV/Å unless a doubt says otherwise, by our optimiser, in which a learned potential only chooses the next point. Each energy is then a single point with a search for lower electronic states, magnetic ones included. The values in HSE06-D3(BJ), rev-vdW-DF2 and RPBE are such single points on r²SCAN+rVV10's structures, and not those methods' own minima or saddles. RPBE has no dispersion term, so can put a state that dispersion binds, as it does a large adsorbed molecule, far too high.", "search": "Paths were searched with the potential PET-MAD (PET-MAD-S 1.6, learned from r²SCAN without spin), with D3(BJ) added. From 14 choices of reacting atoms it relaxed 224 poses with the bonds half made, tried to climb from 33 of them to saddles, and drove the bonds from 20 other starts, and found 16 paths, repeats included. A second learned potential made 152 further searches for saddles. 6 of the lowest paths were then tried in DFT. The record gives one that runs downhill from the gas if there is one, and otherwise the lowest, preferring those without side reactions. Each saddle has a negative curvature in DFT, and was followed down on both sides. A lower path, or another reaction altogether, may exist.", "zero_point_terms": "They are harmonic, from the vibrations of 13 atoms at and around the reacting bonds, with all the others held. Each is for r²SCAN+rVV10's own states, and needn't suit a method whose value is between others.", "warnings": "The optimiser's points go through the program's interface for dynamics, which can warn of a trajectory's energy whenever the search jumps to an unrelated structure. A real change of electronic state at a given structure shows against its single point, and is then listed as a doubt."}, "known_errors": ["This sort of step hasn't been checked against measurements. Where 17 of our saddles' energies from the gas were set against experiments, mostly for small molecules on silicon and metals, r²SCAN+rVV10 was off by 0.38 eV on average (70% of their mean size), and too low in 16. On the same structures the error was 0.30 eV (55%) in rev-vdW-DF2, 0.28 eV (51%) in RPBE.", "In 97 random steps of this kind, searched with one potential, a second search with twice the tries found a path more than 0.1 eV lower, or one with no barrier, in 16, where barriers averaged 0.9 eV. Three slower ones hadn't ended, and neither search can find a mechanism that wasn't among its routes.", "On our structures, mostly of non-metals, VASP's single points repeated 133 of r²SCAN+rVV10's barriers to 0.008 eV on average (1% of their mean size), and 159 reaction energies to 0.012 eV (1%). A finer k-mesh moved such values by under 0.01 eV on average (under 1%), and by 0.17 eV at most.", "Energies are electronic ones, extrapolated to no smearing, with no zero-point, thermal or entropy terms and no spin–orbit coupling. They hold for this slab and coverage, and the slab's size wasn't varied for this case."], "doubts": ["Some of these results are doubtful; see the notes after them."], "reacting_bonds": {"site_and_mechanism": "towards a Si atom bonded to three Si, with the Si brought to a Si atom bonded to three Si", "bonds_to_form": ["Cl78–Si50", "Si73–Si56"], "bonds_to_break": ["Si73–Cl78"]}, "outcome": "Two saddles were found on the path.", "values": [{"quantity": "barrier", "definition": "The energy of saddle 2 less that of the surface before the step. It's the path's largest rise from a minimum to a later saddle. The path itself starts 0.07 eV above the latter, and no barrier between those two was calculated.", "eV": {"r²SCAN+rVV10": 0.81, "HSE06-D3(BJ)": 0.8, "rev-vdW-DF2": 0.71, "RPBE": 0.73}, "agreement": "The slab's 3 methods with dispersion span 0.10 eV, or 12% of r²SCAN+rVV10's value.", "zero_point_term_to_add_eV": {"r²SCAN+rVV10": -0.03}}, {"quantity": "reverse barrier", "definition": "The energy of saddle 2 less that of the path's end. It's the largest such rise on the way back from the path's end.", "eV": {"r²SCAN+rVV10": 1.28, "HSE06-D3(BJ)": 1.18, "rev-vdW-DF2": 1.14, "RPBE": 1.1}, "agreement": "The slab's 3 methods with dispersion span 0.14 eV, or 11% of r²SCAN+rVV10's value.", "zero_point_term_to_add_eV": {"r²SCAN+rVV10": -0.03}}, {"quantity": "reaction energy", "definition": "The energy of the path's end less that of the surface before the step. It's negative where the step releases energy. The product is the minimum in which this path ends, and may not be the lowest.", "eV": {"r²SCAN+rVV10": -0.47, "HSE06-D3(BJ)": -0.38, "rev-vdW-DF2": -0.43, "RPBE": -0.37}, "agreement": "The slab's 3 methods with dispersion agree on the sign, and span 0.09 eV, or 19% of r²SCAN+rVV10's value. RPBE, without dispersion, has the same sign as r²SCAN+rVV10.", "zero_point_term_to_add_eV": {"r²SCAN+rVV10": 0.0}}, {"quantity": "reaction energy to the lowest product found", "definition": "The same equation's energy, to the lowest product of a separate search over sites and conformers, which a learned potential proposed and DFT relaxed. No path to that product was calculated. This case's series take this value. Its route or site, before it relaxed: towards a Si atom bonded to three Si, with the Si brought to a Si atom bonded to three Si. In it Si51 is bonded to Cl80, Si43, Si46 and Si56; Si56 is bonded to Si48, Si47, Si73 and Si51; Si73 is bonded to Cl78, Cl79, Si56 and Si49; Cl80 is bonded to Si51.", "eV": {"r²SCAN+rVV10": -0.89, "HSE06-D3(BJ)": -0.85, "rev-vdW-DF2": -0.82, "RPBE": -0.68}, "agreement": "The slab's 3 methods with dispersion agree on the sign, and span 0.07 eV, or 8% of r²SCAN+rVV10's value. RPBE, without dispersion, has the same sign as r²SCAN+rVV10."}], "rate_constants": {"about": "log₁₀ of rates in s⁻¹ over one saddle at one site, by harmonic transition-state theory. Each takes its method's energies, and r²SCAN+rVV10's quantum vibrations of the atoms that the zero-point terms cover, with those under 50 cm⁻¹ raised to that. The spread is that of the methods with dispersion. It isn't the whole error, since tunnelling, other paths, anharmonic motion and the other atoms' entropy are left out. None is given where a barrier is too low for the theory, or from a molecule that the method binds by under 3kT. They haven't been checked against measurements, and aren't rates of growth or etching.", "tables": [{"of": "From the surface before the step over saddle 2.", "rates": [{"celsius": 100, "log10_per_second": {"r²SCAN+rVV10": 2.4, "HSE06-D3(BJ)": 2.6, "rev-vdW-DF2": 3.8, "RPBE": 3.5}, "spread_in_decades": 1.4}, {"celsius": 200, "log10_per_second": {"r²SCAN+rVV10": 4.7, "HSE06-D3(BJ)": 4.9, "rev-vdW-DF2": 5.8, "RPBE": 5.5}, "spread_in_decades": 1.1}, {"celsius": 300, "log10_per_second": {"r²SCAN+rVV10": 6.2, "HSE06-D3(BJ)": 6.3, "rev-vdW-DF2": 7.1, "RPBE": 6.9}, "spread_in_decades": 0.9}, {"celsius": 400, "log10_per_second": {"r²SCAN+rVV10": 7.3, "HSE06-D3(BJ)": 7.4, "rev-vdW-DF2": 8.1, "RPBE": 7.9}, "spread_in_decades": 0.8}]}, {"of": "Backwards from the path's end over saddle 2.", "rates": [{"celsius": 100, "log10_per_second": {"r²SCAN+rVV10": -3.9, "HSE06-D3(BJ)": -2.6, "rev-vdW-DF2": -2.0, "RPBE": -1.5}, "spread_in_decades": 1.9}, {"celsius": 200, "log10_per_second": {"r²SCAN+rVV10": -0.3, "HSE06-D3(BJ)": 0.8, "rev-vdW-DF2": 1.2, "RPBE": 1.6}, "spread_in_decades": 1.5}, {"celsius": 300, "log10_per_second": {"r²SCAN+rVV10": 2.1, "HSE06-D3(BJ)": 3.0, "rev-vdW-DF2": 3.3, "RPBE": 3.6}, "spread_in_decades": 1.2}, {"celsius": 400, "log10_per_second": {"r²SCAN+rVV10": 3.8, "HSE06-D3(BJ)": 4.5, "rev-vdW-DF2": 4.8, "RPBE": 5.1}, "spread_in_decades": 1.0}]}]}, "notes": ["HSE06-D3(BJ)'s values are less sure, since the program warned of the surface before the step, saddle 1, saddle 2 and the path's end (dispersion reference change)."], "states": {"about": "All of these are r²SCAN+rVV10's, unless a key names another method. An atom's number is its place in the cell, and a bonded neighbour is any atom within about 1.3 times the sum of the covalent radii, which at a saddle can be a mere contact. Energies count from the surface before the step, with any arriving gas far away. An imaginary wavenumber is from DFT's curvature along a direction that the optimiser's model gave, so its size is a lower limit. Bader's charges are left out where their basins were doubtful, and on a slab with covalent bonds between like atoms, where their signs can mislead. Löwdin's are on another scale, and are too positive by the electrons that their orbitals miss, as their mean shows. A slab's gap and edges are those of the whole thin slab at its k-points, surface states and underside included, so they aren't the material's own. Those points omit Γ, so they can overstate even the slab's gap, and serve only to compare states. The dipole is the whole cell's, and is positive where its positive end is on top.", "in_order": [{"state": "the surface before the step", "is": "a minimum", "energy_eV": 0.0, "lengths_Å": {"Cl78–Si50": 3.92, "Si73–Si56": 4.08, "Si73–Cl78": 2.04}, "bonded_neighbours_Å": {"Si50": "Si53 2.32, Si42 2.38, Si41 2.39", "Si56": "Si51 2.31, Si47 2.37, Si48 2.39", "Si73": "Cl80 2.04, Cl78 2.04, Cl79 2.06, Si49 2.34", "Cl78": "Si73 2.04"}, "loewdin_charges_e": {"Si50": -0.12, "Si56": -0.12, "Si73": 0.92, "Cl78": -0.2, "mean of all atoms": 0.04}, "gap_eV": {"r²SCAN+rVV10": 0.58, "HSE06-D3(BJ)": 0.94}, "band_edges_from_the_vacuum_eV": {"r²SCAN+rVV10": {"highest_filled": -5.5, "lowest_empty": -4.92}, "HSE06-D3(BJ)": {"highest_filled": -5.7, "lowest_empty": -4.77}}, "dipole_e_Å": -0.35}, {"state": "the path's start", "is": "a minimum", "energy_eV": 0.07, "lengths_Å": {"Cl78–Si50": 4.29, "Si73–Si56": 4.18, "Si73–Cl78": 2.05}}, {"state": "saddle 1", "is": "a saddle", "energy_eV": 0.74, "lengths_Å": {"Cl78–Si50": 2.15, "Si73–Si56": 4.56, "Si73–Cl78": 3.07}, "angles_deg": {"Si73–Cl78–Si50": 102, "Cl78–Si73–Si56": 154}, "imaginary_wavenumber_per_cm": 55, "bonded_neighbours_Å": {"Si50": "Cl78 2.15, Si41 2.37, Si42 2.39, Si53 2.41", "Si56": "Si51 2.34, Si48 2.38, Si47 2.38", "Si73": "Cl80 2.03, Cl79 2.03, Si49 2.32", "Cl78": "Si50 2.15"}, "loewdin_charges_e": {"Si50": 0.35, "Si56": -0.13, "Si73": 0.78, "Cl78": -0.22, "mean of all atoms": 0.04}, "gap_eV": {"r²SCAN+rVV10": 0.38, "HSE06-D3(BJ)": 0.62}, "dipole_e_Å": -0.15}, {"state": "intermediate 1", "is": "a minimum", "energy_eV": 0.55, "lengths_Å": {"Cl78–Si50": 2.1, "Si73–Si56": 4.49, "Si73–Cl78": 3.65}}, {"state": "saddle 2", "is": "a saddle", "energy_eV": 0.81, "lengths_Å": {"Cl78–Si50": 2.1, "Si73–Si56": 3.67, "Si73–Cl78": 4.24}, "angles_deg": {"Si73–Cl78–Si50": 93, "Cl78–Si73–Si56": 153}, "imaginary_wavenumber_per_cm": 106, "bonded_neighbours_Å": {"Si50": "Cl78 2.10, Si41 2.37, Si42 2.38, Si53 2.42", "Si56": "Si51 2.35, Si48 2.38, Si47 2.38", "Si73": "Cl79 2.01, Cl80 2.01, Si49 2.29", "Cl78": "Si50 2.10"}, "loewdin_charges_e": {"Si50": 0.38, "Si56": -0.18, "Si73": 0.84, "Cl78": -0.27, "mean of all atoms": 0.04}, "gap_eV": {"r²SCAN+rVV10": 0.44, "HSE06-D3(BJ)": 0.76}, "dipole_e_Å": -0.09}, {"state": "the path's end", "is": "a minimum", "energy_eV": -0.47, "lengths_Å": {"Cl78–Si50": 2.09, "Si73–Si56": 2.42, "Si73–Cl78": 5.76}, "bonded_neighbours_Å": {"Si50": "Cl78 2.09, Si41 2.37, Si42 2.38, Si53 2.40", "Si56": "Si48 2.35, Si51 2.37, Si47 2.39, Si73 2.42", "Si73": "Cl80 2.05, Cl79 2.06, Si49 2.41, Si56 2.42", "Cl78": "Si50 2.09"}, "loewdin_charges_e": {"Si50": 0.38, "Si56": -0.01, "Si73": 0.7, "Cl78": -0.25, "mean of all atoms": 0.04}, "gap_eV": {"r²SCAN+rVV10": 0.22, "HSE06-D3(BJ)": 0.46}, "dipole_e_Å": -0.41}]}, "structures": {"about": "Positions in Å of the reacting groups and the atoms that hold them, with the vacuum along +z. The slab is periodic in its plane, so two bonded atoms may be printed a cell apart. The minima and saddles are r²SCAN+rVV10's.", "the path's start": "Si41 4.11 6.68 13.75; Si42 6.85 9.45 13.71; Si47 -1.19 1.38 13.74; Si48 1.40 3.92 13.75; Si49 3.21 4.86 14.95; Si50 6.20 7.36 14.52; Si51 1.98 0.70 14.51; Si53 7.78 5.83 15.17; Si56 0.44 2.30 15.21; Si73 2.52 5.37 17.13; Cl78 3.70 6.83 17.96; Cl79 0.59 6.04 17.09; Cl80 2.52 3.73 18.34", "saddle 1": "Si41 4.21 6.71 13.62; Si42 6.78 9.37 13.78; Si47 -1.21 1.39 13.77; Si48 1.35 3.92 13.76; Si49 3.27 4.91 14.79; Si50 6.05 7.41 14.93; Si51 1.99 0.72 14.54; Si53 7.79 5.78 15.26; Si56 0.42 2.30 15.24; Si73 2.83 5.82 16.88; Cl78 5.16 7.81 16.84; Cl79 1.67 7.48 16.94; Cl80 2.33 4.62 18.43", "saddle 2": "Si41 4.21 6.75 13.71; Si42 6.82 9.37 13.74; Si47 -1.21 1.40 13.78; Si48 1.38 3.91 13.69; Si49 3.30 4.84 14.76; Si50 6.06 7.49 14.98; Si51 1.99 0.70 14.54; Si53 7.77 5.81 15.28; Si56 0.45 2.34 15.22; Si73 2.31 5.07 16.81; Cl78 5.26 8.11 16.83; Cl79 1.22 6.72 17.20; Cl80 2.16 3.80 18.36", "the path's end": "Si41 4.11 6.67 13.85; Si42 6.82 9.37 13.75; Si47 -1.27 1.41 13.85; Si48 1.47 3.97 13.46; Si49 3.12 4.76 14.95; Si50 6.00 7.51 15.00; Si51 2.15 0.59 14.57; Si53 7.70 5.83 15.23; Si56 0.63 2.37 14.96; Si73 1.48 3.98 16.54; Cl78 5.38 8.20 16.87; Cl79 0.04 5.42 16.78; Cl80 1.99 3.35 18.42"}, "notes_on_the_results": {"doubts": ["The program warned of the lowest product in HSE06-D3(BJ) (dispersion reference change).", "A lower electronic state turned up at intermediate 1, and was relaxed there. The path itself was followed in a higher one."]}, "run_times": ["search for the lowest product with the learned potential PET-MAD and D3(BJ), 2 runs (80 atoms): 304 to 424 s each on 16 vCPUs (AMD EPYC).", "first guesses at the step's saddles with the learned potential PET-MAD and D3(BJ), 2 runs (80 atoms): 222 to 295 s each on 16 vCPUs (AMD EPYC, Intel Xeon).", "relaxations with a learned potential, and not DFT, 2 runs (80 atoms): 35 to 38 s each on one shared H100.", "checks of the proposed structures with the learned potential PET-MAD and D3(BJ), 3 runs (80 atoms): 16 to 110 s each on 8 vCPUs (AMD EPYC, Intel Xeon).", "r²SCAN+rVV10 relaxation in our DFT code, with the learned potential PET-MAD choosing the steps, 12 runs (72 to 80 atoms): 52 to 355 s each on 16 vCPUs (AMD EPYC, Intel Xeon).", "r²SCAN+rVV10 single point in our DFT code, with a search for lower electronic states, 17 runs (72 to 80 atoms): 59 to 423 s each on 16 vCPUs (AMD EPYC, Intel Xeon).", "r²SCAN+rVV10 relaxation of a molecule in our DFT code, with the learned potential PET-MAD choosing the steps (8 atoms): 21 s on 8 vCPUs (AMD EPYC).", "r²SCAN+rVV10 single point of a molecule in our DFT code, with a search for lower electronic states (8 atoms): 29 s on 8 vCPUs (AMD EPYC).", "search for the step's paths with the learned potential PET-MAD and D3(BJ) (80 atoms): 2,362 s on 16 vCPUs (AMD EPYC).", "searches for saddles and their ends with a learned potential, and not DFT, 3 runs (80 atoms): 14 to 203 s each on one shared H100.", "turning groups about their bonds, with no energies: 2 s on 4 vCPUs (Intel Xeon).", "r²SCAN+rVV10 search for saddles and their ends in our DFT code, with the learned potential PET-MAD choosing the steps (80 atoms): 1,185 s on 16 vCPUs (AMD EPYC).", "rev-vdW-DF2 single point in our DFT code, with a search for lower electronic states, 2 runs (80 atoms): 50 to 72 s each on 16 vCPUs (AMD EPYC).", "RPBE single point in our DFT code, with a search for lower electronic states, 2 runs (80 atoms): 62 to 83 s each on 16 vCPUs (Intel Xeon).", "HSE06-D3(BJ) single point in our DFT code, with a search for lower electronic states, 2 runs (80 atoms): 20 to 21 s each on one H100.", "rev-vdW-DF2 single points on 3 structures in our DFT code, with a search for lower electronic states (80 atoms): 461 s on 16 vCPUs (Intel Xeon).", "RPBE single points on 3 structures in our DFT code, with a search for lower electronic states (80 atoms): 177 s on 16 vCPUs (Intel Xeon 6975P-C).", "HSE06-D3(BJ) single points on 3 structures in our DFT code, with a search for lower electronic states (80 atoms): 48 s on one H100.", "r²SCAN+rVV10 force constants by finite differences in our DFT code, 4 runs (80 atoms): 386 to 1,389 s each on 16 vCPUs (AMD EPYC, Intel Xeon)."]}